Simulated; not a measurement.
{"material": "Os on ZnO(000-1)", "family": "contacts to zinc oxide and gallium oxide", "design": {"semiconductor": "ZnO", "face": "(000-1)", "contact": "Os"}, "name": "Os on ZnO(000-1)", "semiconductor": "ZnO", "semiconductor_face": "(000-1)", "contact": "Os", "contact_structure": "hcp", "contact_space_group": "P6_3/mmc", "spin": "none, so any magnetic order is left out", "terminating_element": null, "segregated_element": null, "method": "Periodic cells of alternating semiconductor and contact, each with two interfaces and its own orientation of the contact, which takes the strain. The learned potential PET-MAD chose each cell's endings and arrangement. Our DFT code then relaxed all but the semiconductor's middle in r²SCAN (PAW, 480 eV). A barrier joins r²SCAN's Fermi level to the bulk's HSE06 band edges through the electrostatic potential in that middle, with spin–orbit coupling in the valence edge. It is the named face's, and the interface energy is the mean of that face's and the opposite one's. The interface energy is against the bulk semiconductor and the strained contact, whose strain energy is the learned potential's, at the chemical potentials given, which are in the middle of any range that is left free, and against the pure element for any added atoms. That with no reservoir has each cell at the potentials that favour it least, of those that the two crystals allow. A relaxation has settled once its forces are under 0.12 eV/Å and the next step promises under 0.03 eV, or once they are under 0.35 eV/Å and two steps have gained under 0.03 eV.", "check_against_measurements": {"summary": "This method failed its comparison with measurements on such contacts. Against published electron barriers of 28 contacts on ZnO and β-Ga₂O₃, it was 0.57 eV off (root mean square), and 0.28 eV too low on average. The difference between two contacts was 0.75 eV off, which is worse than the 0.25 eV of predicting none, as it makes barriers vary with the metal far more than measured ones do. Compounds and interface energies are unchecked. That comparison came before the search was made to favour stoichiometric faces, and a rerun of most of its cases was still worse than predicting none. The calculated gaps of ZnO and β-Ga₂O₃ are only 2.50 and 4.19 eV, against a measured 3.35 (as quoted in Allen's thesis, University of Canterbury, 2008) and 4.88 (as quoted by Mock et al., Physical Review B 96, 245205, 2017), so hole barriers are probably too low. So these values are this method's, and aren't known to be a real contact's.", "properties": {}}, "notes": ["on this polar face the barrier is rough, as the potential's slope in the semiconductor's middle is followed in a straight line to the face", "every interface is clean and at 0 K; the search lets the outer 3 to 4 Å of each crystal mix, which for a reactive metal can take up most or all of the contact, as that may be only 11 Å thick", "the search is short and can miss the lowest arrangement, and the barriers have no image lowering or band bending", "the k-mesh is shifted to leave out the zone's centre, so states at a band's very edge aren't sampled; a negative barrier means that the Fermi level lies in the band, and its size is rough", "VASP supplied the band edges' small steps from the k-mesh to the true extrema, and the spin–orbit shift", "in choosing the cells, any more or less O than a stoichiometric face has was priced at whichever end of the semiconductor's range of chemical potentials favours it least", "the search could add or remove outer atoms, so the element that meets the contact needn't be the one that usually ends this face"], "caution": "Some of these results are doubtful; see the notes after them.", "electron_barrier_eV": -0.38, "hole_barrier_eV": 2.88, "hse06_band_gap_eV": 2.5, "interface_energy_J_per_m2": 3.05, "interface_energy_with_no_reservoir_J_per_m2": 3.05, "values_are": "means over the cells", "cells_without_a_result": 0, "barrier_standard_error_eV": 0.19, "barrier_standard_error_is": "from the 0.27 eV by which such a contact's cells usually scatter", "chemical_potentials_against_the_elements_eV": {"Zn": -1.64, "O": -1.64, "Os": 0.0}, "cells": [{"contact_face": "(0001)", "contact_strains_percent": [2.5, 2.5], "area_angstrom2": 27.3, "formula": "O27Os28Zn27", "electron_barrier_eV": -0.44, "hole_barrier_eV": 2.94, "interface_energy_J_per_m2": 2.81, "rough_electron_barrier_at_the_opposite_face_eV": 1.01, "k_mesh": [6, 6, 1], "largest_force_eV_per_angstrom": 0.085, "relaxation_settled": true, "thickest_mixed_layer_angstrom": 0.0, "contact_atoms": 28, "contact_atoms_over_3.6_angstrom_from_the_semiconductors": 20, "structure_from_the_learned_potential": {"lattice_angstrom": [[4.858, 2.805, 0.0], [-4.858, 2.805, 0.0], [0.815, 0.444, 38.835]], "species": ["Os", "Os", "Os", "Os", "O", "Zn", "Zn", "Zn", "O", "O", "O", "Zn", "Zn", "O", "O", "Zn", "Zn", "Zn", "Zn", "O", "O", "O", "Zn", "Zn", "Zn", "O", "O", "O", "Zn", "Zn", "Zn", "O", "O", "O", "Zn", "Zn", "Zn", "O", "O", "O", "Zn", "Zn", "Zn", "O", "O", "O", "Zn", "Zn", "Zn", "O", "O", "O", "Zn", "Zn", "Zn", "O", "O", "O", "Os", "Os", "Os", "Os", "Os", "Os", "Os", "Os", "Os", "Os", "Os", "Os", "Os", "Os", "Os", "Os", "Os", "Os", "Os", "Os", "Os", "Os", "Os", "Os"], "cartesian_positions_angstrom": [[-0.799, 4.262, -13.246], [-3.29, 2.805, -13.245], [1.62, 2.82, -13.306], [-0.78, 1.383, -13.246], [3.262, 3.774, -10.11], [-1.619, 2.816, -10.923], [-0.001, 5.622, -10.873], [1.62, 2.818, -10.678], [-3.231, 3.723, -10.112], [-0.028, 3.762, -10.112], [1.621, 2.814, -7.538], [-3.235, 3.732, -8.126], [-0.015, 3.754, -8.126], [0.002, 5.618, -7.504], [-1.618, 2.814, -7.497], [3.254, 3.759, -8.121], [-1.62, 2.809, -5.516], [-0.0, 0.004, -5.522], [1.619, 2.808, -5.546], [1.619, 0.944, -4.909], [-1.624, 0.936, -4.908], [0.005, 3.743, -4.909], [1.619, 0.935, -2.929], [-1.619, 0.935, -2.929], [0.0, 3.74, -2.929], [-1.619, 2.805, -2.296], [0.0, 0.0, -2.296], [1.619, 2.805, -2.296], [-1.619, 2.805, -0.316], [0.0, 0.0, -0.316], [1.619, 2.805, -0.316], [1.619, 0.935, 0.316], [-1.619, 0.935, 0.316], [0.0, 3.74, 0.316], [1.619, 0.935, 2.296], [-1.619, 0.935, 2.296], [0.0, 3.74, 2.296], [-1.619, 2.805, 2.929], [0.0, 0.0, 2.929], [1.619, 2.805, 2.929], [-1.618, 2.799, 4.896], [-0.001, -0.003, 4.896], [1.617, 2.799, 4.896], [1.621, 0.929, 5.545], [-1.623, 0.93, 5.545], [-0.0, 3.739, 5.545], [3.225, 3.725, 7.503], [-3.226, 3.722, 7.503], [0.001, 3.745, 7.504], [-0.002, 0.011, 8.158], [1.604, 2.786, 8.158], [-1.602, 2.789, 8.161], [1.555, 2.741, 10.115], [-0.008, 0.066, 10.116], [-1.543, 2.756, 10.12], [3.145, 3.682, 10.727], [-3.155, 3.665, 10.729], [0.015, 3.829, 10.728], [0.008, 4.492, 12.808], [-2.574, 3.344, 12.81], [2.583, 3.349, 12.81], [0.01, 1.858, 12.91], [1.624, 4.663, 14.878], [4.082, 3.214, 14.91], [-0.86, 3.26, 14.911], [1.651, 1.908, 14.911], [0.011, 4.648, 17.064], [2.444, 3.274, 17.065], [-2.441, 3.263, 17.064], [0.005, 1.858, 17.055], [-0.81, 3.256, 19.198], [1.622, 1.866, 19.201], [1.624, 4.664, 19.207], [4.06, 3.26, 19.201], [0.001, 4.657, 21.338], [2.436, 3.262, 21.34], [-2.424, 3.265, 21.338], [0.002, 1.862, 21.338], [-0.808, 3.261, 23.505], [1.614, 1.851, 23.495], [1.62, 4.677, 23.493], [4.067, 3.257, 23.494]]}, "structure_relaxed_in_r2scan": {"lattice_angstrom": [[4.858, 2.805, 0.0], [-4.858, 2.805, 0.0], [0.82, 0.439, 38.791]], "species": ["Os", "Os", "Os", "Os", "O", "Zn", "Zn", "Zn", "O", "O", "O", "Zn", "Zn", "O", "O", "Zn", "Zn", "Zn", "Zn", "O", "O", "O", "Zn", "Zn", "Zn", "O", "O", "O", "Zn", "Zn", "Zn", "O", "O", "O", "Zn", "Zn", "Zn", "O", "O", "O", "Zn", "Zn", "Zn", "O", "O", "O", "Zn", "Zn", "Zn", "O", "O", "O", "Zn", "Zn", "Zn", "O", "O", "O", "Os", "Os", "Os", "Os", "Os", "Os", "Os", "Os", "Os", "Os", "Os", "Os", "Os", "Os", "Os", "Os", "Os", "Os", "Os", "Os", "Os", "Os", "Os", "Os"], "cartesian_positions_angstrom": [[-0.797, 4.27, -13.266], [-3.286, 2.809, -13.266], [1.623, 2.819, -13.304], [-0.777, 1.381, -13.266], [3.267, 3.774, -10.108], [-1.616, 2.815, -10.931], [-0.006, 5.62, -10.904], [1.622, 2.815, -10.653], [-3.234, 3.71, -10.116], [-0.033, 3.762, -10.112], [1.62, 2.81, -7.539], [-3.236, 3.722, -8.15], [-0.021, 3.755, -8.147], [0.001, 5.616, -7.492], [-1.619, 2.812, -7.485], [3.259, 3.76, -8.144], [-1.619, 2.809, -5.522], [0.0, 0.004, -5.528], [1.619, 2.808, -5.562], [1.619, 0.945, -4.897], [-1.625, 0.934, -4.898], [0.006, 3.741, -4.897], [1.619, 0.935, -2.929], [-1.619, 0.935, -2.929], [0.0, 3.74, -2.929], [-1.619, 2.805, -2.296], [0.0, 0.0, -2.296], [1.619, 2.805, -2.296], [-1.619, 2.805, -0.316], [0.0, 0.0, -0.316], [1.619, 2.805, -0.316], [1.619, 0.935, 0.316], [-1.619, 0.935, 0.316], [0.0, 3.74, 0.316], [1.619, 0.935, 2.296], [-1.619, 0.935, 2.296], [0.0, 3.74, 2.296], [-1.619, 2.805, 2.929], [0.0, 0.0, 2.929], [1.619, 2.805, 2.929], [-1.618, 2.8, 4.9], [-0.001, -0.001, 4.9], [1.617, 2.8, 4.9], [1.621, 0.93, 5.542], [-1.622, 0.93, 5.542], [-0.0, 3.739, 5.542], [3.227, 3.728, 7.511], [-3.229, 3.727, 7.511], [0.001, 3.747, 7.512], [-0.002, 0.01, 8.158], [1.606, 2.79, 8.158], [-1.606, 2.793, 8.156], [1.571, 2.761, 10.125], [-0.008, 0.055, 10.125], [-1.561, 2.772, 10.121], [3.159, 3.701, 10.754], [-3.169, 3.68, 10.755], [0.011, 3.819, 10.749], [0.011, 4.475, 12.849], [-2.58, 3.344, 12.848], [2.576, 3.361, 12.856], [0.006, 1.844, 12.941], [1.62, 4.668, 14.898], [4.084, 3.208, 14.922], [-0.864, 3.249, 14.919], [1.643, 1.904, 14.923], [0.02, 4.637, 17.044], [2.449, 3.277, 17.043], [-2.44, 3.261, 17.05], [0.01, 1.856, 17.034], [-0.82, 3.256, 19.182], [1.612, 1.86, 19.184], [1.61, 4.66, 19.188], [4.049, 3.255, 19.183], [0.007, 4.652, 21.327], [2.442, 3.257, 21.32], [-2.412, 3.26, 21.324], [0.005, 1.862, 21.324], [-0.807, 3.258, 23.452], [1.626, 1.857, 23.444], [1.63, 4.661, 23.443], [4.051, 3.258, 23.442]]}}, {"contact_face": "(10-11)", "contact_strains_percent": [2.5, -1.4], "area_angstrom2": 54.5, "formula": "O54Os56Zn54", "electron_barrier_eV": -0.31, "hole_barrier_eV": 2.81, "interface_energy_J_per_m2": 3.3, "rough_electron_barrier_at_the_opposite_face_eV": 0.76, "k_mesh": [6, 4, 1], "largest_force_eV_per_angstrom": 0.081, "relaxation_settled": true, "thickest_mixed_layer_angstrom": 0.0, "contact_atoms": 56, "contact_atoms_over_3.6_angstrom_from_the_semiconductors": 40, "structure_from_the_learned_potential": {"lattice_angstrom": [[4.858, 2.805, 0.0], [-4.858, 8.415, 0.0], [-4.331, 1.569, 38.475]], "species": ["Os", "Os", "Os", "Os", "Os", "Os", "Os", "Os", "Os", "Os", "Os", "Os", "Os", "Os", "Os", "Os", "Zn", "Zn", "Zn", "Zn", "O", "Zn", "Zn", "O", "O", "O", "O", "O", "Zn", "O", "Zn", "Zn", "Zn", "Zn", "Zn", "O", "O", "O", "O", "O", "Zn", "Zn", "Zn", "Zn", "Zn", "Zn", "O", "O", "O", "O", "O", "O", "Zn", "Zn", "Zn", "Zn", "Zn", "Zn", "O", "O", "O", "O", "O", "O", "Zn", "Zn", "Zn", "Zn", "Zn", "Zn", "O", "O", "O", "O", "O", "O", "Zn", "Zn", "Zn", "Zn", "Zn", "Zn", "O", "O", "O", "O", "O", "O", "Zn", "Zn", "Zn", "Zn", "Zn", "Zn", "O", "O", "O", "O", "O", "O", "Zn", "Zn", "Zn", "Zn", "Zn", "Zn", "O", "O", "O", "O", "O", "O", "Zn", "Zn", "Zn", "Zn", "Zn", "Zn", "O", "O", "O", "O", "O", "O", "Os", "Os", "Os", "Os", "Os", "Os", "Os", "Os", "Os", "Os", "Os", "Os", "Os", "Os", "Os", "Os", "Os", "Os", "Os", "Os", "Os", "Os", "Os", "Os", "Os", "Os", "Os", "Os", "Os", "Os", "Os", "Os", "Os", "Os", "Os", "Os", "Os", "Os", "Os", "Os"], "cartesian_positions_angstrom": [[-0.229, 8.601, -15.444], [0.983, 3.692, -15.451], [-2.661, 7.191, -15.44], [3.403, 5.111, -15.445], [-0.319, 5.96, -15.117], [2.104, 7.37, -15.084], [0.852, 1.034, -15.134], [3.338, 2.471, -15.134], [-1.977, 8.828, -13.449], [-0.751, 3.893, -13.39], [1.665, 5.278, -13.386], [0.468, 10.214, -13.392], [1.569, 2.645, -13.168], [-2.057, 6.201, -13.101], [0.338, 7.591, -13.105], [3.996, 4.068, -13.112], [-0.002, 5.604, -11.012], [-4.824, 8.417, -10.839], [3.222, 5.648, -10.913], [-1.577, 8.392, -10.854], [3.297, 3.789, -10.091], [1.567, 8.421, -10.77], [1.63, 2.844, -10.536], [-3.2, 9.337, -10.102], [-0.036, 3.792, -10.113], [-1.618, 6.51, -10.144], [1.598, 6.529, -10.15], [-0.019, 9.379, -10.071], [-0.028, 3.773, -8.129], [1.618, 2.818, -7.553], [-3.228, 9.33, -8.112], [-1.613, 6.539, -8.151], [1.611, 6.54, -8.167], [-0.006, 9.356, -8.098], [3.269, 3.768, -8.099], [3.23, 5.631, -7.505], [1.626, 8.412, -7.529], [-4.852, 8.42, -7.488], [-1.615, 8.401, -7.502], [0.002, 5.628, -7.506], [-3.235, 5.609, -5.543], [-1.619, 8.41, -5.521], [-1.622, 2.814, -5.521], [0.0, 5.616, -5.526], [0.002, 0.004, -5.506], [1.617, 2.81, -5.552], [0.004, 9.348, -4.909], [1.624, 0.946, -4.91], [1.617, 6.551, -4.905], [-1.622, 6.544, -4.905], [3.233, 3.744, -4.912], [0.005, 3.744, -4.911], [0.0, 9.35, -2.929], [1.619, 0.935, -2.929], [1.619, 6.545, -2.929], [-1.619, 6.545, -2.929], [3.239, 3.74, -2.929], [0.0, 3.74, -2.929], [-3.239, 5.61, -2.296], [-1.619, 8.415, -2.296], [-1.619, 2.805, -2.296], [0.0, 5.61, -2.296], [0.0, 0.0, -2.296], [1.619, 2.805, -2.296], [-3.239, 5.61, -0.316], [-1.619, 8.415, -0.316], [-1.619, 2.805, -0.316], [0.0, 5.61, -0.316], [0.0, 0.0, -0.316], [1.619, 2.805, -0.316], [0.0, 9.35, 0.316], [1.619, 0.935, 0.316], [1.619, 6.545, 0.316], [-1.619, 6.545, 0.316], [3.239, 3.74, 0.316], [0.0, 3.74, 0.316], [0.0, 9.35, 2.296], [1.619, 0.935, 2.296], [1.619, 6.545, 2.296], [-1.619, 6.545, 2.296], [3.239, 3.74, 2.296], [0.0, 3.74, 2.296], [-3.239, 5.61, 2.929], [-1.619, 8.415, 2.929], [-1.619, 2.805, 2.929], [0.0, 5.61, 2.929], [0.0, 0.0, 2.929], [1.619, 2.805, 2.929], [-3.218, 5.612, 4.904], [-1.618, 8.406, 4.886], [-1.632, 2.8, 4.887], [0.006, 5.615, 4.902], [-0.004, -0.009, 4.901], [1.602, 2.791, 4.895], [0.002, 9.333, 5.534], [1.625, 0.921, 5.543], [1.624, 6.549, 5.561], [-1.605, 6.553, 5.577], [3.225, 3.735, 5.517], [-0.017, 3.739, 5.534], [-0.005, 9.305, 7.487], [3.186, 3.729, 7.471], [-0.062, 3.72, 7.488], [-3.215, 9.317, 7.503], [1.652, 6.555, 7.526], [-1.566, 6.591, 7.544], [-0.026, 11.202, 8.04], [1.567, 2.786, 8.103], [-3.203, 5.643, 8.133], [0.038, 5.585, 8.156], [3.221, 5.559, 8.214], [-1.609, 8.445, 8.289], [-0.098, 11.141, 9.958], [1.392, 2.749, 10.044], [-3.076, 5.761, 10.078], [0.161, 5.545, 10.101], [3.158, 5.442, 10.204], [-1.582, 8.518, 10.298], [1.704, 6.697, 10.665], [3.09, 3.491, 10.662], [1.419, 0.9, 10.676], [-1.383, 6.585, 10.697], [-0.154, 3.684, 10.791], [0.165, 9.41, 10.806], [3.058, 2.716, 12.66], [-0.701, 6.166, 12.678], [0.712, 1.175, 12.683], [1.805, 7.407, 12.686], [0.496, 9.708, 12.923], [-0.614, 3.472, 12.921], [1.68, 4.868, 13.068], [-1.874, 8.433, 13.077], [3.782, 4.225, 14.662], [-2.373, 6.278, 14.675], [1.319, 2.783, 14.685], [0.115, 7.701, 14.688], [2.466, 6.464, 15.018], [-3.66, 8.547, 15.019], [-1.176, 10.002, 15.02], [-0.026, 5.054, 15.024], [-1.678, 7.983, 16.772], [0.749, 9.382, 16.788], [1.966, 4.474, 16.775], [-0.46, 3.073, 16.785], [1.873, 1.835, 17.126], [4.304, 3.246, 17.124], [0.658, 6.743, 17.126], [-1.781, 5.343, 17.127], [-1.019, 9.64, 18.846], [-3.446, 8.239, 18.848], [2.625, 6.134, 18.848], [0.2, 4.732, 18.842], [2.534, 3.49, 19.2], [0.106, 2.09, 19.204], [1.315, 8.401, 19.206], [-1.11, 6.999, 19.196], [4.503, 2.886, 20.922], [2.076, 1.481, 20.925], [-1.57, 4.991, 20.913], [0.853, 6.39, 20.915], [3.192, 5.152, 21.275], [0.766, 3.746, 21.267], [-2.878, 7.257, 21.276], [-0.449, 8.661, 21.276]]}, "structure_relaxed_in_r2scan": {"lattice_angstrom": [[4.858, 2.805, 0.0], [-4.858, 8.415, 0.0], [-4.349, 1.561, 38.416]], "species": ["Os", "Os", "Os", "Os", "Os", "Os", "Os", "Os", "Os", "Os", "Os", "Os", "Os", "Os", "Os", "Os", "Zn", "Zn", "Zn", "Zn", "O", "Zn", "Zn", "O", "O", "O", "O", "O", "Zn", "O", "Zn", "Zn", "Zn", "Zn", "Zn", "O", "O", "O", "O", "O", "Zn", "Zn", "Zn", "Zn", "Zn", "Zn", "O", "O", "O", "O", "O", "O", "Zn", "Zn", "Zn", "Zn", "Zn", "Zn", "O", "O", "O", "O", "O", "O", "Zn", "Zn", "Zn", "Zn", "Zn", "Zn", "O", "O", "O", "O", "O", "O", "Zn", "Zn", "Zn", "Zn", "Zn", "Zn", "O", "O", "O", "O", "O", "O", "Zn", "Zn", "Zn", "Zn", "Zn", "Zn", "O", "O", "O", "O", "O", "O", "Zn", "Zn", "Zn", "Zn", "Zn", "Zn", "O", "O", "O", "O", "O", "O", "Zn", "Zn", "Zn", "Zn", "Zn", "Zn", "O", "O", "O", "O", "O", "O", "Os", "Os", "Os", "Os", "Os", "Os", "Os", "Os", "Os", "Os", "Os", "Os", "Os", "Os", "Os", "Os", "Os", "Os", "Os", "Os", "Os", "Os", "Os", "Os", "Os", "Os", "Os", "Os", "Os", "Os", "Os", "Os", "Os", "Os", "Os", "Os", "Os", "Os", "Os", "Os"], "cartesian_positions_angstrom": [[-0.2, 8.601, -15.446], [1.006, 3.69, -15.469], [-2.631, 7.191, -15.434], [3.43, 5.114, -15.443], [-0.29, 5.945, -15.061], [2.134, 7.371, -15.024], [0.888, 1.023, -15.085], [3.369, 2.457, -15.096], [-1.96, 8.855, -13.45], [-0.723, 3.888, -13.374], [1.694, 5.283, -13.378], [0.476, 10.241, -13.386], [1.574, 2.696, -13.179], [-2.054, 6.247, -13.097], [0.34, 7.636, -13.109], [4.0, 4.104, -13.096], [-0.0, 5.593, -11.033], [-4.852, 8.412, -10.853], [3.209, 5.639, -10.919], [-1.588, 8.385, -10.854], [3.28, 3.782, -10.086], [1.563, 8.39, -10.795], [1.619, 2.822, -10.525], [-3.206, 9.318, -10.107], [-0.045, 3.78, -10.12], [-1.627, 6.495, -10.17], [1.583, 6.507, -10.14], [-0.023, 9.373, -10.085], [-0.037, 3.771, -8.147], [1.612, 2.812, -7.553], [-3.229, 9.322, -8.127], [-1.619, 6.526, -8.183], [1.601, 6.53, -8.175], [-0.007, 9.352, -8.124], [3.268, 3.766, -8.108], [3.224, 5.628, -7.493], [1.621, 8.405, -7.528], [-4.854, 8.414, -7.483], [-1.616, 8.388, -7.508], [-0.011, 5.622, -7.497], [-3.236, 5.607, -5.553], [-1.616, 8.407, -5.533], [-1.623, 2.814, -5.523], [-0.002, 5.615, -5.53], [0.003, 0.001, -5.511], [1.617, 2.809, -5.562], [0.004, 9.345, -4.903], [1.627, 0.944, -4.906], [1.616, 6.55, -4.897], [-1.625, 6.542, -4.898], [3.233, 3.741, -4.905], [0.006, 3.74, -4.904], [0.0, 9.35, -2.929], [1.619, 0.935, -2.929], [1.619, 6.545, -2.929], [-1.619, 6.545, -2.929], [3.239, 3.74, -2.929], [0.0, 3.74, -2.929], [-3.239, 5.61, -2.296], [-1.619, 8.415, -2.296], [-1.619, 2.805, -2.296], [0.0, 5.61, -2.296], [0.0, 0.0, -2.296], [1.619, 2.805, -2.296], [-3.239, 5.61, -0.316], [-1.619, 8.415, -0.316], [-1.619, 2.805, -0.316], [0.0, 5.61, -0.316], [0.0, 0.0, -0.316], [1.619, 2.805, -0.316], [0.0, 9.35, 0.316], [1.619, 0.935, 0.316], [1.619, 6.545, 0.316], [-1.619, 6.545, 0.316], [3.239, 3.74, 0.316], [0.0, 3.74, 0.316], [0.0, 9.35, 2.296], [1.619, 0.935, 2.296], [1.619, 6.545, 2.296], [-1.619, 6.545, 2.296], [3.239, 3.74, 2.296], [0.0, 3.74, 2.296], [-3.239, 5.61, 2.929], [-1.619, 8.415, 2.929], [-1.619, 2.805, 2.929], [0.0, 5.61, 2.929], [0.0, 0.0, 2.929], [1.619, 2.805, 2.929], [-3.215, 5.613, 4.908], [-1.618, 8.407, 4.886], [-1.63, 2.803, 4.888], [0.009, 5.617, 4.904], [-0.003, -0.008, 4.904], [1.602, 2.792, 4.898], [0.002, 9.332, 5.524], [1.626, 0.921, 5.537], [1.626, 6.549, 5.56], [-1.601, 6.554, 5.574], [3.225, 3.737, 5.509], [-0.016, 3.742, 5.531], [-0.012, 9.301, 7.484], [3.184, 3.733, 7.469], [-0.062, 3.726, 7.494], [-3.222, 9.312, 7.506], [1.653, 6.555, 7.535], [-1.56, 6.593, 7.55], [-0.034, 11.196, 8.024], [1.566, 2.784, 8.089], [-3.204, 5.645, 8.113], [0.04, 5.588, 8.163], [3.225, 5.56, 8.208], [-1.615, 8.446, 8.284], [-0.131, 11.129, 9.948], [1.406, 2.745, 10.033], [-3.076, 5.78, 10.061], [0.169, 5.56, 10.122], [3.172, 5.452, 10.209], [-1.604, 8.523, 10.314], [1.727, 6.724, 10.66], [3.081, 3.498, 10.675], [1.373, 0.897, 10.667], [-1.385, 6.593, 10.706], [-0.131, 3.686, 10.795], [0.158, 9.4, 10.795], [3.062, 2.69, 12.706], [-0.697, 6.172, 12.714], [0.722, 1.145, 12.688], [1.829, 7.378, 12.689], [0.501, 9.71, 12.925], [-0.617, 3.465, 12.932], [1.664, 4.848, 13.093], [-1.851, 8.436, 13.115], [3.791, 4.24, 14.657], [-2.396, 6.274, 14.671], [1.3, 2.785, 14.664], [0.136, 7.728, 14.669], [2.461, 6.471, 15.018], [-3.667, 8.556, 15.018], [-1.17, 10.018, 15.043], [-0.041, 5.062, 15.037], [-1.678, 7.984, 16.748], [0.758, 9.385, 16.782], [1.964, 4.477, 16.758], [-0.462, 3.072, 16.777], [1.874, 1.836, 17.121], [4.301, 3.252, 17.118], [0.657, 6.744, 17.12], [-1.781, 5.346, 17.119], [-1.013, 9.636, 18.813], [-3.44, 8.234, 18.826], [2.631, 6.128, 18.819], [0.203, 4.73, 18.806], [2.532, 3.489, 19.191], [0.108, 2.093, 19.199], [1.316, 8.402, 19.201], [-1.106, 7.004, 19.189], [4.504, 2.882, 20.899], [2.086, 1.48, 20.903], [-1.56, 4.994, 20.89], [0.852, 6.384, 20.892], [3.194, 5.155, 21.251], [0.772, 3.741, 21.238], [-2.878, 7.257, 21.258], [-0.445, 8.658, 21.252]]}}], "notes_on_the_results": {"notes": ["at electron barriers under 0.37 eV the Fermi level is inside r²SCAN's own conduction band, whose electrons may hold the barrier up"]}, "run_times": ["structure search with the learned potential PET-MAD, 2 runs (82 to 164 atoms): 476 to 742 s each on 16 vCPUs (AMD EPYC).", "r²SCAN relaxation in our DFT code, 2 runs (82 to 164 atoms): 180 to 183 s each on 16 vCPUs (AMD EPYC, Intel Xeon).", "r²SCAN single point in our DFT code (82 atoms): 207 s on 16 vCPUs (AMD EPYC).", "r²SCAN single point in our DFT code (164 atoms): 285 s on 16 vCPUs (AMD EPYC)."]}